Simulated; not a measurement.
{"formula": "Zr3NiPt2ZnIn2", "space_group": "Amm2", "property": "orbital make-up of the electronic states", "method": {"name": "r²SCAN, with Löwdin's projections of the states", "program": "our DFT code", "known_error": "In our tests on 61 crystals, our DFT code and VASP agreed within 0.05 eV on a centre and 1 point on a share nine times in ten, but another choice of orbitals often changes a share by 10 to 60% of itself, and typically moves a centre by 0.1 eV, or by 0.3 for an early metal's d and 0.7 for a metal's p."}, "notes": ["Our DFT code projects the states on free atoms' orbitals, made orthogonal by Löwdin's method, and our own script averages over energy, so counts and shares are approximate.", "A shell's centre is the mean energy of the middle 80% of its filled states, over all its element's atoms, and its marks are the means around their 10% and 90% points. Its count includes its share of the bonds, so a formally empty shell has one too.", "In our tests against measurement (in arXiv:1505.05245 and arXiv:2007.11150), r²SCAN put the d states of Zn and Cd 1.6 to 3.2 eV too high.", "Energies are from the Fermi level, and states are counted down to −12 eV, or −17 for Zr 4d, Zn 3d, In 5s and In 5p. A shell may have gaps between its marks, so its centre is a mean and needn't be a level. Weight in a distant band can pull a mark far out, and the centre too.", "Densities of states are of both spins, and are converged to about 5%, except beside narrow peaks and in dips. Those at the Fermi level are averaged over about 0.1 eV, so beside a steep edge they take in its tail.", "The rest of the states lies in shells that aren't named, such as most elements' outer s, or in no orbital, as between the atoms. Most metals' empty p shells aren't projected on, so their neighbours' counts and shares take in part of that weight.", "These states are calculated without spin–orbit coupling, which would split In 5p and Pt 5d."], "values": {"filled_shells": {"Zr 4d": {"electrons_per_atom": 3.1, "centre_eV": -2.54, "lower_mark_eV": -5.6, "upper_mark_eV": -0.4}, "Ni 3d": {"electrons_per_atom": 8.9, "centre_eV": -1.88, "lower_mark_eV": -2.8, "upper_mark_eV": -1.0}, "Pt 5d": {"electrons_per_atom": 8.9, "centre_eV": -4.03, "lower_mark_eV": -5.1, "upper_mark_eV": -2.6}, "Zn 3d": {"electrons_per_atom": 9.9, "centre_eV": -7.2, "lower_mark_eV": -7.3, "upper_mark_eV": -6.8}, "In 5s": {"electrons_per_atom": 1.2, "centre_eV": -6.25, "lower_mark_eV": -8.6, "upper_mark_eV": -2.3}, "In 5p": {"electrons_per_atom": 2.5, "centre_eV": -3.01, "lower_mark_eV": -6.6, "upper_mark_eV": -0.5}}, "states_at_the_fermi_level_per_eV_per_atom": 0.3, "mean_states_per_eV_per_atom_in_ranges_from_the_fermi_level": {"−1.5 to 0 eV": 0.66, "−0.3 to 0 eV": 0.53, "0 to 0.3 eV": 0.26, "0 to 1.5 eV": 0.58}, "shares_at_the_fermi_level_percent": {"Zr 4d": 43, "In 5p": 18, "Ni 3d": 11, "Pt 5d": 9, "In 5s": 1, "the rest": 17}, "states_at_the_fermi_level_per_eV_per_atom_of_its_element": {"Zr 4d": 0.39, "Ni 3d": 0.31, "Pt 5d": 0.12, "Zn 3d": 0.005, "In 5s": 0.019, "In 5p": 0.24}}, "structure": {"cell": {"a": 3.461, "b": 12.76, "c": 7.395}, "sites": [["Zr", "2a", 0, 0, 0], ["Zr", "4d", 0, 0.1909, 0.3789], ["Ni", "2a", 0, 0, 0.5592], ["Pt", "4e", 0.5, 0.1661, 0.0879], ["Zn", "2b", 0.5, 0, 0.3214], ["In", "4e", 0.5, 0.125, 0.7126]], "relaxed_in": "r²SCAN", "starting_structure": "a calculated one from the Open Quantum Materials Database"}, "ground_state": {"method": "r²SCAN", "program": "our DFT code", "energy_above_hull_meV_per_atom": 0, "magnetic_order": "none"}, "notes_on_the_results": {"notes": ["Within 1.5 eV of the Fermi level the density of states, per eV and atom and averaged over about 0.1 eV, is highest (0.90) at +1.20 eV. Within 1.5 eV of the Fermi level it is lowest (0.25) at +0.20 eV."]}, "run_times": {"this_property": ["Our DFT code, r²SCAN single point with density of states (9 atoms, 360 k-points, 2,299-point k-mesh for the density of states): 58 s on 16 vCPUs (AMD EPYC)."]}}